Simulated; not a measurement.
{"formula": "Na2Ga2Te3Se", "space_group": "C2", "property": "electric field gradients and quadrupole couplings", "method": {"name": "r²SCAN+rVV10", "program": "dft", "known_error": "In our tests on 74 crystals, 83 quadrupole couplings of various elements lay typically 10% from the measured ones, and within 25% four times in five, though small ones can be far off."}, "notes": ["The gradients are for atoms at rest. Vzz is the tensor's principal value of largest size. A coupling is the size of eQVzz/h, for the isotope's tabulated quadrupole moment Q (Stone, IAEA, INDC(NDS)-0833, 2021). A site's number counts its element's sites in the structure's order.", "Spin–orbit coupling is left out, which can move the gradients at and beside Te. In our tests it moved some heavy elements' by next to nothing, and Bi's in Bi₂Se₃ by over half.", "The remaining notes are on the crystal's structure and ground state.", "The gap in r²SCAN+rVV10 is typically 20 to 30% too narrow, by our tests.", "With spin–orbit coupling a gap in r²SCAN+rVV10 is usually too narrow, so it needn't be nearer the real one than the gap without."], "caution": "Some of these results are doubtful; see the notes after them.", "structure": {"cell": {"a": 11.927, "b": 7.109, "c": 6.978, "beta": 123.35}, "sites": [["Na", "4c", 0.1032, 0, 0.8426], ["Ga", "4c", 0.1216, 0.4724, 0.3802], ["Te", "2a", 0, 0.6686, 0], ["Te", "4c", 0.2488, 0.7243, 0.7019], ["Se", "2b", 0, 0.2904, 0.5]], "relaxed_in": "r²SCAN+rVV10", "starting_structure": "a calculated one from the Open Quantum Materials Database"}, "values": {"sites": {"Na": {"Vzz_1e21_V_per_m2": 0.96, "asymmetry": 0.41, "isotope": "23Na", "quadrupole_coupling_size_MHz": 2.43, "highest_NQR_line_MHz": 1.25}, "Ga": {"Vzz_1e21_V_per_m2": 3.21, "asymmetry": 0.09, "Vzz_axis": "at 66° to its shortest bond (to Se)", "isotope": "69Ga", "quadrupole_coupling_size_MHz": 13.3, "highest_NQR_line_MHz": 6.64}, "Te1": {"Vzz_1e21_V_per_m2": -37.8, "asymmetry": 0.8}, "Te2": {"Vzz_1e21_V_per_m2": -33.5, "asymmetry": 0.87}, "Se": {"Vzz_1e21_V_per_m2": -23.5, "asymmetry": 0.81}}}, "ground_state": {"method": "r²SCAN+rVV10", "program": "dft", "energy_above_hull_meV_per_atom": 20, "magnetic_order": "none"}, "notes_on_the_results": {"notes": ["Among the atoms of Ga, Vzz lies along 2 different directions.", "By Löwdin's projections, Ga's p orbital along the axis of Vzz holds 0.60 electrons, and the two across it 0.64 each on average. These counts move charge from anions to cations, so they compare only between sites with like neighbours, and to about 0.03 electron. In our tests an imbalance of under 0.2 electron followed the gradient poorly.", "Where the asymmetry is near 1, Vzz's sign and axis say little."]}, "run_times": {"this_property": ["r²SCAN+rVV10 single point with electric field gradients (8 atoms, 180 k-points): 56 s on 4 vCPUs (Intel Xeon).", "r²SCAN+rVV10 single point (8 atoms, 180 k-points): 89 s on 4 vCPUs (Intel Xeon).", "Together these used 9.7 vCPU-minutes."]}}